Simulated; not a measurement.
{"material": "amorphous Hf₄₄La₂₉Zr₂₇ oxide", "family": "amorphous high-κ oxides", "design": {"base": "Hf", "second": "Zr", "second_percent": 27, "third": "La", "third_percent": 29, "fourth": null, "fourth_percent": 0, "nitrogen": 0}, "nominal_atomic_percent": {"Hf": 15.41, "La": 10.16, "O": 64.97, "Zr": 9.46}, "method": "One cell of this glass, which learned potentials quenched from the melt and DFT then relaxed. One cell's values scatter about the glass's. Springs kept the hot anions from pairing. So fast a quench leaves more disorder than a real glass has, and the composition may really crystallise or unmix. VASP then calculated the cells in r²SCAN+rVV10 at one k-point, without spin. A cell counts as relaxed if no force is over 0.15 eV/Å. A learned potential proposes how the ions follow a strain or a field, and directions in which it slides are pinned. That can leave one cell's modulus a fifth too high. The moduli are Voigt's averages, an upper bound. Neighbours are counted within 1.32 times the cation's usual distance to its three nearest anions, and their means are over the cations. The mean bond length averages each kind of bond's median. The formation energy is from the elements' crystals and molecules, whose runs had their own cutoff and k-meshes, with no correction. The electrons' responses are plain r²SCAN's. The spectrum is of independent electrons on a finer mesh, with the empty bands raised by HSE06's shift. Tauc's line is fitted where α is 30,000 to 200,000 per cm, and no gap is given where it ends well below the cells' lowest transitions. The index is at 633 nm, from ε∞ in a finite field, with that spectrum's dispersion.", "check_against_measurements": {"summary": "Against measurements on dense films and bulk glasses of oxides and oxynitrides, this method's mean error, and its root-mean-square error in a change, were: density 1% low and 5% (45 cases); Young's modulus 18% low and 21% (29 cases); index 1% high and 3% (34 cases); dielectric constant κ 3% low and 37% (76 cases); Tauc gap 13% low and 23% (31 cases, and 1 with no value). Over amorphous materials of all sorts, they were 1% high and 2% for 50 bond lengths, and 1% high and 13% for 53 coordination numbers. No formation energy or thermal conductivity was compared.", "properties": {"density": {"bar": "met", "least_change_taken_as_resolved": "12%"}, "Young's modulus": {"bar": "missed, with an error in a change of 21% (23% among films), against a bar of 11% and 64% for predicting no change", "least_change_taken_as_resolved": "26%"}, "refractive index": {"bar": "missed, with an error in a change of 4.1% among films, against a bar of 3.5% and 19% for predicting no change", "least_change_taken_as_resolved": "7%"}, "dielectric constant κ": {"bar": "missed, with an error in a change of 37% (45% among films), against a bar of 15% and 90% for predicting no change", "least_change_taken_as_resolved": "57%"}, "Tauc gap": {"bar": "missed, with an error in a change of 23%, against a bar of 9% and 39% for predicting no change", "least_change_taken_as_resolved": "26%"}, "mean bond length": {"bar": "missed, with an error in a change of 2.7% among films, against a bar of 2% and 22% for predicting no change", "least_change_taken_as_resolved": "4%"}, "mean coordination number": {"bar": "missed, with an error in a change of 13% (15% among films), against a bar of 10% and 69% for predicting no change", "least_change_taken_as_resolved": "17%"}}}, "atoms_in_the_cell": {"Hf": 16, "La": 10, "O": 65, "Zr": 9}, "density_g_per_cm3": 7.139, "mean_coordination": 6.629, "mean_bond_length_angstrom": 2.249, "formation_energy_ev_per_atom": -3.719, "static_dielectric_constant": 20.267, "refractive_index": 2.054, "tauc_gap_ev": 5.336, "electronic_dielectric_constant": 4.094, "hse06_gap_between_levels_at_gamma_ev": 5.287, "failures": ["It gave no elastic constants. They came out unstable, which this method's noise can cause."], "structure_from_the_learned_potential": {"cubic_cell_side_angstrom": 11.257, "positions_angstrom": {"Hf": [[10.573, 10.512, 2.97], [9.926, 10.733, 7.515], [4.747, 10.858, 6.976], [7.529, 11.252, 4.592], [7.158, 10.173, 8.887], [2.658, 0.371, 0.878], [2.34, 6.74, 10.799], [5.239, 4.679, 9.368], [11.064, 9.479, 11.237], [3.606, 2.993, 6.566], [4.095, 8.343, 8.546], [11.211, 8.157, 5.311], [2.013, 5.596, 7.733], [5.545, 2.292, 4.116], [5.391, 8.942, 3.123], [8.208, 7.678, 4.353]], "La": [[10.503, 7.481, 8.626], [9.79, 1.461, 10.582], [7.425, 2.575, 7.286], [1.66, 0.735, 4.879], [5.021, 5.719, 4.62], [9.811, 3.016, 4.164], [10.997, 6.302, 1.66], [3.38, 3.866, 1.842], [1.818, 11.094, 8.664], [7.638, 7.286, 0.63]], "O": [[9.241, 5.374, 0.174], [5.431, 3.907, 3.009], [3.185, 5.196, 9.456], [6.466, 8.6, 9.999], [10.889, 10.407, 9.404], [8.642, 0.373, 8.835], [6.037, 0.615, 8.172], [0.511, 7.515, 10.685], [3.903, 9.513, 1.709], [1.806, 10.293, 10.968], [8.546, 11.056, 2.839], [5.487, 3.468, 5.791], [11.21, 9.214, 7.034], [9.619, 9.219, 4.306], [4.668, 0.554, 0.563], [9.332, 3.234, 8.937], [3.98, 7.951, 10.588], [0.179, 5.125, 8.353], [4.724, 2.971, 8.242], [3.761, 8.284, 4.065], [2.298, 7.247, 1.461], [0.158, 8.896, 1.93], [6.455, 5.535, 10.703], [0.1, 0.933, 7.173], [6.682, 11.206, 10.645], [3.207, 9.539, 7.147], [6.721, 2.971, 9.815], [6.892, 4.869, 8.05], [5.067, 6.599, 8.162], [2.008, 2.226, 0.88], [3.087, 1.37, 9.865], [6.52, 9.448, 1.409], [0.803, 3.445, 5.632], [6.911, 6.75, 5.75], [2.077, 3.425, 7.952], [5.628, 0.4, 5.421], [4.352, 10.306, 9.333], [9.563, 7.058, 5.695], [1.772, 4.864, 0.248], [8.594, 0.17, 6.196], [10.483, 11.139, 0.993], [1.947, 11.026, 2.615], [0.905, 9.746, 4.388], [9.498, 3.196, 6.365], [4.328, 3.392, 10.872], [8.939, 6.932, 2.684], [3.171, 4.993, 6.149], [0.041, 4.591, 3.231], [3.492, 2.287, 4.486], [0.879, 7.14, 3.76], [8.558, 9.019, 7.961], [1.027, 6.596, 6.246], [6.853, 9.33, 4.466], [8.545, 6.458, 8.938], [7.559, 2.102, 4.563], [0.487, 2.295, 9.588], [10.883, 1.017, 3.908], [9.346, 8.543, 11.001], [5.973, 0.592, 2.97], [5.887, 9.133, 7.457], [2.984, 5.268, 3.539], [2.242, 7.419, 8.659], [8.203, 1.917, 0.957], [3.202, 0.968, 6.867], [6.211, 7.175, 3.018]], "Zr": [[5.19, 1.575, 9.968], [2.215, 3.248, 10.126], [7.174, 0.365, 1.403], [2.163, 8.737, 2.824], [11.111, 3.116, 7.631], [8.22, 4.644, 9.905], [5.036, 9.659, 11.213], [7.026, 7.036, 7.7], [1.355, 5.239, 4.63]]}}, "structure_relaxed_by_dft": {"cubic_cell_side_angstrom": 11.241, "positions_angstrom": {"Hf": [[10.543, 10.498, 2.959], [9.911, 10.7, 7.486], [4.719, 10.843, 6.967], [7.519, 11.236, 4.578], [7.144, 10.162, 8.845], [2.692, 0.363, 0.864], [2.337, 6.737, 10.785], [5.227, 4.672, 9.331], [11.045, 9.466, 11.22], [3.571, 2.995, 6.545], [4.103, 8.322, 8.528], [11.198, 8.148, 5.305], [2.017, 5.588, 7.735], [5.526, 2.274, 4.114], [5.382, 8.961, 3.111], [8.196, 7.678, 4.353]], "La": [[10.501, 7.451, 8.613], [9.754, 1.43, 10.556], [7.42, 2.558, 7.259], [1.639, 0.75, 4.867], [5.043, 5.707, 4.628], [9.799, 3.022, 4.166], [10.979, 6.292, 1.643], [3.394, 3.908, 1.831], [1.799, 11.072, 8.653], [7.617, 7.25, 0.633]], "O": [[9.226, 5.36, 0.183], [5.425, 3.895, 3.006], [3.189, 5.192, 9.459], [6.434, 8.557, 9.921], [10.85, 10.375, 9.385], [8.627, 0.368, 8.798], [6.026, 0.616, 8.146], [0.51, 7.513, 10.678], [3.886, 9.519, 1.679], [1.797, 10.272, 10.958], [8.518, 11.025, 2.815], [5.464, 3.445, 5.785], [11.213, 9.193, 7.034], [9.597, 9.219, 4.319], [4.718, 0.552, 0.57], [9.333, 3.218, 8.933], [3.977, 7.942, 10.568], [0.189, 5.11, 8.381], [4.695, 2.969, 8.228], [3.752, 8.343, 4.073], [2.303, 7.24, 1.458], [0.151, 8.879, 1.93], [6.434, 5.519, 10.685], [0.084, 0.932, 7.157], [6.695, 11.16, 10.605], [3.181, 9.522, 7.154], [6.72, 2.958, 9.789], [6.892, 4.862, 8.036], [5.052, 6.577, 8.121], [2.047, 2.227, 0.914], [3.085, 1.34, 9.895], [6.512, 9.417, 1.386], [0.877, 3.413, 5.647], [6.906, 6.749, 5.744], [2.077, 3.425, 7.969], [5.626, 0.41, 5.425], [4.357, 10.302, 9.301], [9.55, 7.047, 5.698], [1.745, 4.86, 0.246], [8.575, 0.185, 6.188], [10.455, 11.126, 0.987], [1.951, 11.011, 2.603], [0.885, 9.751, 4.38], [9.506, 3.235, 6.364], [4.335, 3.385, 10.851], [8.927, 6.925, 2.69], [3.175, 5.006, 6.153], [0.052, 4.583, 3.244], [3.474, 2.278, 4.465], [0.899, 7.139, 3.771], [8.537, 8.993, 7.915], [0.994, 6.575, 6.265], [6.839, 9.321, 4.464], [8.536, 6.444, 8.943], [7.548, 2.113, 4.551], [0.496, 2.258, 9.595], [10.848, 1.024, 3.873], [9.323, 8.522, 10.993], [5.954, 0.556, 2.986], [5.864, 9.123, 7.42], [3.0, 5.297, 3.543], [2.237, 7.406, 8.664], [8.167, 1.916, 0.953], [3.182, 0.97, 6.858], [6.188, 7.182, 3.015]], "Zr": [[5.196, 1.575, 9.944], [2.211, 3.235, 10.139], [7.138, 0.361, 1.385], [2.159, 8.748, 2.815], [11.103, 3.107, 7.641], [8.206, 4.624, 9.892], [5.037, 9.633, 11.173], [7.028, 7.042, 7.702], [1.37, 5.245, 4.635]]}}, "run_times": ["melt and quench on the learned potential PET-MAD-S 1.6 (with VASP's single points, to correct its pressure), 6 runs (97 to 100 atoms): 8,115 to 10,746 s each on 4 vCPUs (AMD EPYC).", "r²SCAN+rVV10 relaxation in VASP, 6 runs (97 to 100 atoms): 599 to 1,618 s each on 16 vCPUs (AMD EPYC, Intel Xeon).", "r²SCAN response to a field in VASP, 4 runs (97 to 100 atoms): 1,541 to 3,528 s each on 16 vCPUs (AMD EPYC, Intel Xeon).", "r²SCAN+rVV10 force constants in VASP, 4 runs (97 to 100 atoms): 793 to 1,301 s each on 16 vCPUs (AMD EPYC, Intel Xeon).", "r²SCAN+rVV10 elastic constants in VASP, 5 runs (97 to 100 atoms): 1,467 to 2,037 s each on 16 vCPUs (AMD EPYC, Intel Xeon).", "HSE06 levels in VASP, 4 runs (97 to 100 atoms): 359 to 1,013 s each on 16 vCPUs (AMD EPYC).", "r²SCAN optical spectrum in VASP, 4 runs (97 to 100 atoms): 719 to 1,561 s each on 16 vCPUs (AMD EPYC).", "r²SCAN+rVV10 elastic constants in VASP, with no result: 3,782 s on 16 vCPUs (AMD EPYC)."]}